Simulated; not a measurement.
{"formula": "Cr2IrB2", "space_group": "Immm", "property": "electric field gradients and quadrupole couplings", "method": {"name": "r²SCAN", "program": "dft", "known_error": "These runs use the DFT code's usual PAW data, as the ground state did."}, "notes": ["The gradients are for atoms at rest. Vzz is the tensor's principal value of largest size. A coupling is the size of eQVzz/h, for the isotope's tabulated quadrupole moment Q (Stone, IAEA, INDC(NDS)-0833, 2021).", "Spin–orbit coupling is left out, which can move the gradients at and beside Ir. In our tests it moved some heavy elements' by next to nothing, and Bi's in Bi₂Se₃ by over half.", "The gradients are those of the magnetic state, whose order, uneven filling of the orbitals or slight distortion can give a site a gradient or an asymmetry that the structure's symmetry forbids. Where it makes a site's atoms differ, the largest is given. An NQR line leaves out the hyperfine field of that order, which would split it.", "The remaining notes are on the crystal's structure and ground state.", "r²SCAN puts the magnetic metals Cr, Fe and Co too low in energy beside many of their compounds, so one that has been made can seem unstable, most of all where that element is among its competing phases.", "r²SCAN can give a metal moments that are too large, or that the real one lacks, and can choose the wrong order.", "r²SCAN's large moments on Cr made several metals' volumes over 5% too large in our tests."], "caution": "Some of these results are doubtful; see the notes after them.", "values": {"sites": {"Cr": {"Vzz_1e21_V_per_m2": -0.51, "asymmetry": 0.8, "isotope": "53Cr", "quadrupole_coupling_size_MHz": 1.84, "highest_NQR_line_MHz": 1.01}, "Ir": {"Vzz_1e21_V_per_m2": -17.1, "asymmetry": 0.72, "Vzz_axis": "along b", "isotope": "191Ir", "quadrupole_coupling_size_MHz": 338, "highest_NQR_line_MHz": 183}, "B": {"Vzz_1e21_V_per_m2": 0.89, "asymmetry": 0.1, "isotope": "11B", "quadrupole_coupling_size_MHz": 0.873, "highest_NQR_line_MHz": 0.437}}}, "structure": {"cell": {"a": 3.355, "b": 4.532, "c": 6.952}, "sites": [["Cr", "4i", 0, 0, 0.2966], ["Ir", "2b", 0, 0.5, 0.5], ["B", "4g", 0, 0.3079, 0]], "relaxed_in": "r²SCAN", "starting_structure": "a guess, made by putting other elements into a known structure and scaling its cell"}, "ground_state": {"method": "r²SCAN", "program": "dft", "energy_above_hull_meV_per_atom": 100, "magnetic_order": "antiferromagnetic"}, "notes_on_the_results": {"notes": ["By Löwdin's projections in the DFT code, Ir's d orbitals hold 7.82 electrons, and dxy + dx²−y² − (dxz + dyz)/2 − dz² is +0.12, with z along the axis of Vzz. These counts move charge from anions to cations, so they compare only between sites with like neighbours, and to about 0.03 electron. A positive imbalance makes Vzz more positive, but uneven p orbitals, which aren't counted, often outweigh it.", "The gradient at Ir is less sure than the known error says.", "At Cr and B, a coarser mesh of k-points may change the gradient by up to a quarter, or by 0.04 × 10²¹ V/m² where it is small.", "The remaining notes are on the crystal's structure and ground state.", "Another structure of this formula, one from the Materials Project in space group Cmcm, lies 98 meV per atom below the crystal."]}, "run_times": {"this_property": ["r²SCAN single point with electric field gradients (10 atoms, 3,780 k-points, spin-polarised): 67 s on 16 vCPUs (Intel Xeon).", "r²SCAN single point with electric field gradients on a coarser k-mesh as a check (10 atoms, 1,764 k-points, spin-polarised): 87 s on 4 vCPUs (Intel Xeon).", "r²SCAN single point (10 atoms, 800 k-points, spin-polarised): 35 s on 16 vCPUs (AMD EPYC).", "Together these used 33 vCPU-minutes."]}}